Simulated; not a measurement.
{"film": "amorphous Ga–Zn oxide (Ga:Zn = 5:1)", "defect": "one added O", "series": "Added O atoms in amorphous Ga–Zn oxide (Ga:Zn = 5:1), from site to site", "method": "Plane-wave PAW DFT in our DFT code, at the one k-point (¼, ¼, ¼) and at the film's own fixed lattice. r²SCAN found the structures, with the middle of a smooth cutoff at 330 eV in the searches and then at 540 eV. HSE06, DD-PBE0 and HISS are single points at those structures, at 510 eV. DD-PBE0 has 1/ε∞ = 0.309 of exact exchange, by the film's calculated ε∞, and HISS is a double range-separated hybrid. An even number of electrons was relaxed without spin, and then tested for a lower magnetic state in r²SCAN, but in the hybrids only at a peroxide's saddles with a narrow gap. \"HSE06, relaxed\" is no single point, but has each structure converged again in HSE06. At each charge DFT relaxed starting structures about the site. Where a first round of those gave a form of the wanted sort, with an even number of electrons, a learned potential proposed more. The lowest form of that sort was taken, which needn't be the lowest in the cell. Where hops were searched, it then settled, step by step, into any lower minimum that it reaches with its charge kept, either over less than 0.2 eV or, if that minimum is no hop away, by a way no higher than its lowest hop. The film wasn't annealed about it. At −2 the added O is an oxide ion like the rest, and is taken to be the one that is left over when all O are matched to the perfect film's sites by the least movement. At 0 two O are bonded, as a peroxide. The first starts lay within about 3.5 Å of the chosen O, and were followed wherever they relaxed to. The charge −1, which has one hole within 4.2 Å of the added O, was searched from their forms. A single hole counts as trapped if two atoms have at least 0.45 of its spin in r²SCAN, by Hirshfeld's moments. r²SCAN tends to spread a hole, and to distort the film too little about it. It may find none where a hybrid would, and the hybrids' single points may bind one too weakly. That, or a missed form, would make the correlation energy U too low. So a hole was also relaxed in HSE06 directly, with the metals pushed back from one O near the defect, and the spin set there. It began from r²SCAN's lowest minimum, or from the form with no hole, and r²SCAN's starts may include its result. In \"HSE06, relaxed\", levels and comparisons between sites take the lower of the two forms, unless that hole went over 4.2 Å away. Where it's over 0.1 eV the lower, those comparisons leave out the other methods' values that involve this charge, as a film's means always do. They leave out those values in every method where HSE06's hole didn't stay at the defect, and r²SCAN's lies over 0.2 eV above one that spread or went elsewhere. A formation energy has the Fermi level at the same method's conduction edge, counts O from ½O₂ at rest, and has Kumagai and Oba's correction for a charge's images. A level (q/q′) is the Fermi level at which those charges' lowest forms tie. Unless they say otherwise, levels are counted from the same method's conduction edge in the perfect cell, with its atoms at rest, so a positive one is in the band. The valence edge is that cell's highest filled level, and a level under it means that the holes would rather be in the band. Two charges' forms may lie at different places, and what is calculated from both then includes the energy of that move. The edges are from a 2×2×2 mesh through Γ. Electrons that spread over more than a quarter of the atoms are the band's, and give no value. Atoms' charges and spins, lengths and harmonic wavenumbers are r²SCAN's, the last with all but the defect's own atoms held. A free energy adds the ideal gases, those atoms' modes and an O₂'s spin states, less the chosen O's three modes for each O of the film that those atoms include or replace, and no other change in the film's vibrations or edges. To see whether the glass itself had relaxed, each of r²SCAN's forms was undone and relaxed, which can miss a gain. A form one hop away wasn't, and may include one. It's the end of a hop that was recorded, and others may end lower. In, Ga and Zn count as bonded to O, F or N within 2.65, 2.35 and 2.5 Å, and to Cl within 0.35 more. Two anions are bonded within 2.1 Å, or 2.3 with Cl. A metal's count of O leaves out an added O₂. Its bond to O is broken or made if it passes that length by 0.15 Å on both sides. Coordinates are in Å from the middle of the defect's anions, or from the O that has most of a lone hole, as are a form's distances to the chosen site and to other forms. The film's change leaves out any atom that is added or taken out, with its bonds.", "film's_making": "The film is modelled by 8 cubic, periodic and stoichiometric cells of 174 atoms, with no surface and no hydrogen of their own. A learned potential cooled each from a melt, at 10 K/ps from 1,900 to 700 K, at no pressure. r²SCAN relaxed the cells to zero pressure, though a cube keeps a shear stress of about 1 GPa, and aged them: it put a vacancy (neutral, and +2) or a proton at each O, or a hydride beside each metal atom, relaxed, undid that and relaxed again, and kept any form that was over 0.04 eV lower with no O–O or metal–metal bond. A wider search can still find lower ones. A sputtered or ALD film isn't made so, and its structure may differ.", "known_errors": "At 30 sites of ten such defects in three compositions, r²SCAN's search was repeated with up to twice the starts and other random shakes. Of their 55 forms, 51 kept their energy within 0.05 eV. The other four differed by 0.3 to 0.5 eV (20 to 35% of r²SCAN's mean gap), two each way, so a search can miss a lower form. In cells four times as large, relaxed again in r²SCAN at the lower cutoff and with no new search, 55 formation energies moved by 0.13 eV, and 39 levels by 0.12 (root mean squares; both about 9% of that gap). Those of charged added O, of two holes and of two trapped electrons moved by up to 0.5. At the same structures, 16 r²SCAN levels differed in VASP by 0.04 eV, and 47 formation energies by 0.08 (root mean squares; 3 and 6% of that gap). From each method's conduction edge, 27 two-electron levels of added O, and of N, F or Cl in an O's place, lay on average 0.60 eV higher in r²SCAN than in the RPA with G₀W₀'s edge, and 0.42 higher in HSE06 (20 and 14% of G₀W₀'s gap). DD-PBE0's and HISS's differed from the RPA's by 2 and 4% of it (root mean squares).", "lab_check": "No energy or level of this defect in an amorphous film was compared with a measurement, so those and their trends with composition are unchecked. We found no sound measured energy of a peroxide of In, Ga or Zn. In crystals, the enthalpies of making Li₂O₂, SrO₂ and BaO₂ from their metals' oxides and O₂ were compared with measured ones, at 298 K and with r²SCAN's harmonic modes. HSE06's were too high by 0.29 eV for each added O (a root mean square; 49% of their size), which misses our bar of 0.2 eV, DD-PBE0's by 49%, HISS's by 41% and r²SCAN's by 27%. HSE06's changes between metals were off by 17% of the measured changes, within our bar of 50%. HSE06's gap of amorphous InGaZnO₄ is 21% under measured ones, and DD-PBE0's and HISS's are 8 to 9% over.", "cell": {"atoms": "Ga60 Zn12 O102", "side_Å": 12.78, "film's_density_g/cm³": 5.2}, "site": "cell 6, site 113, an O that was chosen at random, apart from its cell's others, though its defect then led to a lower form of the cell", "cell's_gap_eV": {"r²SCAN": 2.12, "HSE06": 3.3, "DD-PBE0": 4.61, "HISS": 4.32, "HSE06, relaxed": 3.36}, "calculated_static_permittivity_in_the_correction": 11.0, "charges": [{"charge": "0", "starting_structures": "51", "it_is": "a peroxide ion", "bonds": ["O–O at 1.450 Å"], "its_anions": [{"atom": "O", "its_metals_(and_how_many_O_each_has)": "Ga at 1.87 Å (4 O), Ga at 2.00 Å (5 O)", "Bader_charge_e": -0.73}, {"atom": "O", "its_metals_(and_how_many_O_each_has)": "Ga at 2.00 Å (6 O), Ga at 2.07 Å (6 O)", "Bader_charge_e": -0.7}], "from_the_chosen_site_Å": 3.16, "film's_change": {"furthest_move": "O by 0.75 Å", "move_over_0.5_Å": "1 O", "bonds_broken": "1 Ga–O"}, "atoms_within_3.5_Å_xyz": "O -0.37 0.17 -0.60; O 0.37 -0.17 0.60; Ga -2.10 -0.08 0.08; Ga 0.53 -0.60 -2.21; Ga 1.33 -1.93 0.56; Ga 1.59 1.37 1.27; O 1.86 -1.40 -1.24; O -2.03 0.50 1.80; O 0.18 2.66 0.98; O 2.38 1.50 -0.43; O 2.47 -0.65 1.69; O 0.07 -3.06 -0.38; O 0.64 0.87 2.91; O -1.17 -1.46 -2.49; O -2.57 -1.85 0.04; Ga -1.37 2.23 1.84; O 0.23 0.98 -3.18; O 0.46 -2.34 2.39; Ga -1.52 -2.79 -1.24; O -3.18 0.89 -0.98; Ga 1.28 -0.86 3.09; Zn 3.32 -0.04 -1.09", "its_own_atoms'_wavenumbers_cm⁻¹": [960, 593, 472, 368, 319, 264], "formation_energy_eV": {"r²SCAN": 1.19, "HSE06": 1.34, "DD-PBE0": 1.31, "HISS": 1.22, "HSE06, relaxed": 1.33}, "to_add_for_a_free_energy_eV": {"against": "0.2 bar of O₂"}}, {"charge": "−1", "starting_structures": "9, of which 7 trapped their charge on other atoms", "its_anions": [{"atom": "O", "its_metals_(and_how_many_O_each_has)": "Ga at 1.96 Å (5 O), Ga at 1.99 Å (5 O), Ga at 2.02 Å (5 O)", "Bader_charge_e": -1.12, "spin": 0.33}], "atoms_with_at_least_0.1_of_the_hole's_spin": [{"atom": "O", "its_metals_(and_how_many_O_each_has)": "Ga at 1.96 Å (5 O), Ga at 1.99 Å (5 O), Ga at 2.02 Å (5 O)", "Bader_charge_e": -1.12, "spin": 0.33, "is_the_defect's_own_atom": true}, {"atom": "O", "its_metals_(and_how_many_O_each_has)": "Ga at 1.89 Å (5 O), Ga at 1.96 Å (5 O), Ga at 1.97 Å (6 O)", "Bader_charge_e": -1.12, "spin": 0.33, "from_the_first_Å": 2.29, "is_the_defect's_own_atom": false}, {"atom": "O", "its_metals_(and_how_many_O_each_has)": "Ga at 1.84 Å (4 O), Ga at 1.91 Å (5 O), Zn at 1.94 Å (4 O)", "Bader_charge_e": -1.2, "spin": 0.17, "from_the_first_Å": 2.59, "is_the_defect's_own_atom": false}], "from_the_chosen_site_Å": 5.0, "film's_change": {"furthest_move": "O by 0.66 Å", "move_over_0.5_Å": "1 O"}, "atoms_within_3.5_Å_xyz": "O 0.00 0.00 0.00; Ga -1.68 -0.47 -0.90; Ga -0.21 -1.19 1.58; Ga 0.37 1.83 -0.77; O -0.76 0.90 -1.96; O 1.44 -0.39 2.12; O -1.92 -1.70 0.61; O 0.84 2.42 0.93; Ga 2.08 1.26 1.60; O 0.58 -2.55 -1.79; O -1.31 -0.37 2.94; O 0.56 -2.90 1.38; O -3.18 0.64 -0.56; O 3.26 1.12 0.23", "formation_energy_eV": {"r²SCAN": -0.54, "HSE06": -0.27, "DD-PBE0": -0.76, "HISS": -0.56, "HSE06, relaxed": -0.34}, "of_which_the_images'_correction_in_r²SCAN_eV": 0.14, "the_hole_as_it_relaxed_in_HSE06_directly,_with_that_method's_lengths_and_spins": {"its_anions": [{"atom": "O", "its_metals_(and_how_many_O_each_has)": "Ga at 1.93 Å (5 O), Ga at 2.00 Å (5 O), Ga at 2.08 Å (5 O)", "spin": 0.39}], "atoms_with_at_least_0.1_of_the_hole's_spin": [{"atom": "O", "its_metals_(and_how_many_O_each_has)": "Ga at 1.91 Å (5 O), Ga at 1.99 Å (6 O), Ga at 1.99 Å (5 O)", "spin": 0.48, "is_the_defect's_own_atom": false}, {"atom": "O", "its_metals_(and_how_many_O_each_has)": "Ga at 1.93 Å (5 O), Ga at 2.00 Å (5 O), Ga at 2.08 Å (5 O)", "spin": 0.39, "from_the_first_Å": 2.18, "is_the_defect's_own_atom": true}], "from_the_chosen_site_Å": 4.91, "from_the_other_charges'_forms_Å": {"0": 4.7, "−2": 0.2}, "film's_change": {"furthest_move": "O by 0.65 Å", "move_over_0.5_Å": "1 O"}, "formation_energy_eV": {"HSE06, relaxed": -0.34}}}, {"charge": "−2", "starting_structures": "39", "it_is": "an oxide ion", "its_anions": [{"atom": "O", "its_metals_(and_how_many_O_each_has)": "Ga at 1.84 Å (4 O), Ga at 1.87 Å (5 O), Ga at 2.06 Å (5 O)", "Bader_charge_e": -1.32}], "from_the_chosen_site_Å": 4.94, "film's_change": {"furthest_move": "O by 0.84 Å", "move_over_0.5_Å": "2 O", "bonds_made": "1 Ga–O"}, "atoms_within_3.5_Å_xyz": "O 0.00 0.00 0.00; Ga -1.49 -0.30 -1.04; Ga 0.05 -1.07 1.53; Ga 0.46 1.82 -0.84; O -0.67 1.07 -2.12; O -1.93 -1.69 0.85; O 1.68 -0.33 2.13; O 0.99 2.43 0.83; Ga 2.24 1.29 1.53; O -1.06 -0.32 2.93; O -3.05 0.69 -0.63; O 0.77 -2.51 -1.83; O 0.73 -2.84 1.32; O -1.94 -1.62 -2.31", "its_own_atoms'_wavenumbers_cm⁻¹": [691, 510, 239], "formation_energy_eV": {"r²SCAN": -2.45, "HSE06": -2.73, "DD-PBE0": -3.86, "HISS": -3.67, "HSE06, relaxed": -2.77}, "of_which_the_images'_correction_in_r²SCAN_eV": 0.52, "to_add_for_a_free_energy_eV": {"against": "0.2 bar of O₂", "100 °C": 0.39}}], "between_the_charges'_forms_in_r²SCAN_Å": {"0 and −1": 4.8, "0 and −2": 4.8, "−1 and −2": 0.2}, "levels_from_the_conduction_edge_eV": {"(0/−2)": {"r²SCAN": -1.82, "HSE06": -2.04, "DD-PBE0": -2.58, "HISS": -2.45, "HSE06, relaxed": -2.05}, "(0/−1)": {"r²SCAN": -1.73, "HSE06": -1.61, "DD-PBE0": -2.06, "HISS": -1.79, "HSE06, relaxed": -1.68}, "(−1/−2)": {"r²SCAN": -1.9, "HSE06": -2.47, "DD-PBE0": -3.1, "HISS": -3.11, "HSE06, relaxed": -2.43}}, "those_levels_over_the_valence_edge_eV": {"(0/−2)": {"r²SCAN": 0.3, "HSE06": 1.26, "DD-PBE0": 2.03, "HISS": 1.87, "HSE06, relaxed": 1.3}, "(0/−1)": {"r²SCAN": 0.39, "HSE06": 1.69, "DD-PBE0": 2.55, "HISS": 2.53, "HSE06, relaxed": 1.68}, "(−1/−2)": {"r²SCAN": 0.21, "HSE06": 0.83, "DD-PBE0": 1.51, "HISS": 1.22, "HSE06, relaxed": 0.93}}, "correlation_energy_U,_the_second_electron's_level_less_the_first's_eV": {"r²SCAN": -0.17, "HSE06": -0.86, "DD-PBE0": -1.04, "HISS": -1.32, "HSE06, relaxed": -0.75}, "stablest_of_these_charges_at_the_conduction_edge,_before_any_hop": {"r²SCAN": "−2", "HSE06": "−2", "DD-PBE0": "−2", "HISS": "−2", "HSE06, relaxed": "−2"}, "those_methods_agree_on_it": true, "notes": ["Adding this defect and undoing it lowered the cell by 0.34 eV in r²SCAN, so the search began again from the lower cell, in which the chosen O may have moved, and all values are counted from that.", "At charge −1, r²SCAN's search also reached a form that is 0.21 eV lower, but isn't counted, as it traps its charge on other atoms."], "note_on_the_runs": "A run of rough relaxations has up to four, with the time of all and the steps of the longest.", "run_times": ["rough r²SCAN relaxations of a search, in our DFT code, 76 runs (174 to 175 atoms): 72 to 1,796 s each on 4 vCPUs (AMD EPYC, Intel Xeon).", "relaxations with a learned potential, and not DFT, 4 runs (175 atoms): 3 to 8 s each on one shared H100.", "r²SCAN relaxation and single point, in our DFT code, 9 runs (174 to 175 atoms): 156 to 639 s each on 8 vCPUs (AMD EPYC, Intel Xeon).", "single points in HSE06, DD-PBE0, HISS, with the search for lower states, in our DFT code, 8 runs (174 to 175 atoms): 37 to 179 s each on one H100.", "HSE06 relaxation and single point, in our DFT code, 10 runs (174 to 175 atoms): 20 to 76 s each on one H100.", "r²SCAN force constants by finite differences, in our DFT code, 6 runs (174 to 175 atoms): 163 to 514 s each on 8 vCPUs (AMD EPYC, Intel Xeon).", "the molecule O₂ in each method, in our DFT code (2 atoms): 44 s on one H200.", "single points in r²SCAN, HSE06, DD-PBE0, HISS, with the search for lower states, in our DFT code (174 atoms): 121 s on one H100.", "single points in HSE06, with the search for lower states, in our DFT code (174 atoms): 36 s on one H100."]}